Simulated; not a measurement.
{"formula": "SrMgSb2", "space_group": "I4/mmm", "property": "optical response and colour of a metal", "method": {"name": "r²SCAN+rVV10", "program": "dft", "known_error": "In our tests on 21 metals, its reflectance near 633 nm missed the measured one by 4 percentage points in the median, but by 19 to 28 in copper, TiN and AuAl₂, and in an earlier test by 38 in VN."}, "notes": ["The spectrum is that of independent particles, without local fields or spin–orbit coupling. The free electrons' damping isn't calculated, but taken as 0.1 eV. The transitions between bands are smeared by 0.1 eV, and their lifetimes, which would smooth peaks and dips, are left out.", "A reflectance is a flat surface's at normal incidence, and the colour is that of its mirror reflection in daylight. They and ε are means over polarisations. The film is free-standing and has that mean ε, and the sunlight is AM1.5G. The sphere is far smaller than the wavelength, and a value for a range is a mean over photon energy. The dip is the lowest clear local minimum from 390 to 750 nm, and its place is only rough.", "The lowest plasmon is taken as the first energy at which ε₁ rises through zero with an ε₂ under 2, or under 5 if that zero is sharp. The strongest peak of energy loss can lie far higher. Over 8 eV ε₁ often grazes zero, so the plasmon can be many eV wide, and another zero could have counted. Its energy hasn't been tested against measurement."], "caution": "The crystal's structure or ground state is in some doubt; see the notes after the results.", "values": {"unscreened_plasma_energy_of_free_electrons_eV": 3.64, "least_unscreened_plasma_energy_over_polarisations_eV": 0.24, "polarisation_of_plasmon_and_onset": "across c", "lowest_plasmon_eV": 12.83, "interband_onset_eV": null, "reflectance_percent": {"450 nm": 34, "550 nm": 23, "633 nm": 21, "650 nm": 22}, "permittivity_at_633_nm": {"ε1": 5.4, "ε2": 2.7}, "dip_in_reflectance": {"wavelength_nm": 600, "reflectance_percent": 20}, "interband_ε2": {"0.5 eV": 6.1, "0.75 eV": 8.4, "1 eV": 5.8, "1.25 eV": 2.7, "1.5 eV": 2.1, "2 eV": 2.6, "3 eV": 12, "5 eV": 8.8}, "colour_CIELAB": {"L*": 55, "a*": 3, "b*": -16, "C*": 16}, "sunlight_absorbed_by_an_opaque_piece_percent": 54, "daylight_through_a_10_nm_film_percent": 67, "width_of_hyperbolic_range_eV": 1.39, "absorption_of_a_small_sphere_in_water_um2_per_um3": {"400 to 700 nm": 9.0, "700 to 1350 nm": 15}, "mean_interband_ε2_from_800_to_2500_nm": 4.9}, "structure": {"cell": {"a": 4.469, "c": 23.713}, "sites": [["Sr", "4e", 0, 0, 0.1094], ["Mg", "4d", 0, 0.5, 0.25], ["Sb", "4c", 0, 0.5, 0], ["Sb", "4e", 0, 0, 0.3258]], "relaxed_in": "r²SCAN+rVV10", "starting_structure": "a calculated one from the Alexandria database"}, "ground_state": {"method": "r²SCAN+rVV10", "program": "dft", "energy_above_hull_meV_per_atom": 28, "magnetic_order": "none"}, "notes_on_the_results": {"notes": ["The free electrons' plasma energy is 3.64 eV (4.4 across c and 0.2 along c). The plasmon is given for light polarised across c, where the crystal conducts best. That polarisation's ε₁ first rises through zero at 1.85 eV, but with an ε₂ of 2.5 that is too damped to count as a plasmon. With such a loss a zero counts only if its width is under a fifth of its energy, and this one's width is 0.39 eV. The lowest zero that is sharp, or has little loss, is the plasmon at 12.83 eV.", "Up to 8 eV, the mean ε₂ of the transitions between bands has local peaks of 12 at 0.8 eV and 16 at 4.2 eV. For light polarised across c, the ε₂ of the transitions between bands is already over 1 at 0.3 eV, the lowest energy that is looked at, so no onset is given. A clear window, in which it stays under 1 just above the plasmon, is looked for only where the plasmon lies under 5 eV.", "At 633 nm, by axis, ε is 1.3 + 2.6i across c and 14 + 3.0i along c. Depending on the polarisation, it reflects 15% across c and 34% along c, a contrast of 19 points.", "Between 0.5 and 5 eV, a small sphere of it in water absorbs with its most prominent peak at 1.65 eV, where its cross-section for each volume is 46 μm² per μm³ and ε is −3.2 + 2.5i for the polarisation that absorbs most. By 5 eV that cross-section has risen further, to 56. The sphere's plasmon needs ε₁ near −3.5 and a small ε₂.", "From 0.3 eV, the lowest energy that is looked at, to 1.69 eV the crystal is hyperbolic: ε₁ is negative for one polarisation and positive for another, and in both larger in size than ε₂. The loss matters least at 0.60 eV, where ε is −69 + 14i across c and 10 + 0.11i along c. Its upper end is set by the negative ε₁, and just beyond it ε is −2.3 + 2.4i across c.", "The remaining notes are on the crystal's structure and ground state.", "Another structure of this formula, one built by analogy in space group Pnma, lies 7 meV per atom below the crystal."]}, "run_times": {"this_property": ["r²SCAN+rVV10 single point with independent-particle optics (8 atoms, 256 k-points, 128-point k-mesh for the optics, 126 bands, k·p interpolation between the k-points): 46 s on 4 vCPUs (AMD EPYC)."]}}